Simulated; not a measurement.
{"material": "amorphous Sc₂O₃", "defect": "Al in place of Sc", "method": "These results are calculated by density functional theory, in the hybrid HSE06 unless a key names another functional. The film is modelled by 6 periodic cells, with no surface, which were chosen from 11 for a low energy and a wide gap. First the learned potential PET-MAD-S 1.6 quenched them from the melt at about 300 K/ps, with springs to keep hot anions from pairing. r²SCAN then aged each by keeping whichever of over 100 local disturbances lowered it, and r²SCAN+rVV10 relaxed it to zero stress. Plain r²SCAN then relaxed its atoms once more. Each site is a random Sc atom of a cell. The film only relaxes about the defect, and isn't melted or annealed with it, so an impurity that was there during growth may be bonded otherwise. Our plane-wave PAW DFT code relaxed each charge at fixed volume and spin, first in r²SCAN (500 eV) from distorted starts and from the neighbouring charges' structures, and then in HSE06 (450 eV) from the best of those, at Γ. Spin–orbit coupling and zero-point motion are left out. Charged cells have Kumagai and Oba's correction, and vertical levels that of Gake et al., both in our own code, with the film's dielectric constants from perturbation theory in r²SCAN, at Γ in one to three of its cells.", "known_error": "In our tests, mostly on vacancies, H and main-group guests in oxides and nitrides, a site's thermodynamic level in HSE06 moved by 0.05 eV in VASP at the same structures (root mean square), by 0.2 in a cell four times as large, and by 0.2 with 60% more starts, which moved a mean of six sites by 0.1. Most hardly moved, and a few by 1 eV or more. Those starts moved HSE06's vertical levels by 0.4 eV, and formation energies in both HSE06 and r²SCAN by 0.2, apart from two sites in Si₃N₄. Where we compared them, HSE06's gaps of such cells lay from about 1.5 eV under measured ones (SiO₂ and AlN) to about 1 over (Nb₂O₅), so whether a level near an edge is in a real film's gap isn't settled.", "check_against_measurements": "In HSE06, eleven vertical levels in amorphous oxides were 0.9 eV from measured absorption, photoemission and detrapping energies (root mean square), which misses our bar of 0.6, though an absorption also has the attraction that these leave out. The error in a change was 1.2 eV, against 2.1 for predicting none. HSE06's thermodynamic levels in two silicate glasses failed against redox potentials in melts: under 80% of pairs were in order, and changes were worse than predicting none. A melt compensates each charge and these cells don't, and the errors follow the defect's charge, by about 1 eV for each unit.", "definitions": "A level is the Fermi level at which two relaxed charges are equal in energy, whatever barrier lies between them. A vertical level keeps the atoms of its first charge, and has no attraction between electron and hole. Each method's edges are its own highest filled and lowest empty levels of the same cell with nothing added. They can be tail states, and they and the film's own traps can lie on the miscoordinated atoms that a fast quench leaves. U is the level at which a charge gains an electron less that at which it loses one. It is given only at sites where every carrier is on or beside the defect, and the spin on the Al changes in both steps with no bond between anions made or broken, so its mean needn't be the difference of the mean levels. A carrier counts as spread if under about half of it lies in a sphere of 15 atoms' volume. So small a cell can't hold a shallow, hydrogen-like state. A state with no unpaired electron is spin-restricted. Each method has its own state of each charge, which is the lowest that it found, except that one with a spread carrier has to be 0.7 eV lower to count, and one with a carrier trapped elsewhere 0.5 eV. Charges that weren't tried can be lower, as the film itself can trap further carriers. A bond is any contact within 0.45 Å of the covalent radii's sum that no third atom bridges at over 80°. Formation energies have the Fermi level at the method's own valence edge, and exchange atoms with fcc Al and hcp Sc. They leave out what the glass itself gained, where undoing the defect shows a gain. If the Al held all the change, its formal valence would be the charge plus 3. An atom's spin or share is that in its Voronoi cell.", "charges_tried": ["+1", "0", "−1"], "site": "1 of 6", "place_angstrom": [4.92, 1.54, 5.99], "bonds_of_the_Sc_that_was_there_in_r2scan": "O at 2.00, O at 2.10, O at 2.13, O at 2.14, O at 2.22, O at 2.27 Å", "the_host_cells_atoms_by_number_of_bonds_in_r2scan": {"O": {"3": 4, "4": 51, "5": 8}, "Sc": {"5": 5, "6": 28, "7": 9}}, "structure_before_relaxing_made_from_the_r2scan_host": {"lattice_angstrom": [[10.587, -0.174, -0.213], [-0.176, 10.63, -0.289], [-0.214, -0.291, 10.99]], "positions_angstrom": {"O1": [7.48, 3.01, 3.2], "O2": [3.32, 0.96, 7.5], "O3": [-0.55, 3.0, 2.89], "O4": [5.88, 6.0, 7.72], "O5": [9.11, 4.94, 4.16], "O6": [10.63, 7.21, -0.68], "O7": [1.96, 3.74, 3.18], "O8": [6.01, 0.62, 4.4], "O9": [0.87, 6.06, 4.44], "O10": [5.99, 0.37, 7.21], "O11": [0.23, 1.88, 7.98], "O12": [7.01, 1.21, 1.12], "O13": [8.42, 7.66, 8.18], "O14": [2.43, 4.16, 0.59], "O15": [3.97, 6.04, 3.98], "O16": [9.09, 2.67, 5.72], "O17": [1.48, 0.94, 2.59], "O18": [4.4, 0.67, 1.98], "O19": [3.49, 9.2, 10.51], "O20": [4.55, 3.31, 3.71], "O21": [0.5, -0.66, 5.64], "O22": [2.6, 6.56, 9.96], "O23": [5.33, 4.01, 9.64], "O24": [2.89, 8.97, 2.22], "O25": [9.31, 7.38, 5.75], "O26": [5.19, 6.77, 10.14], "O27": [-0.22, 4.79, 1.1], "O28": [3.44, 3.02, 5.84], "O29": [7.9, 5.2, 9.62], "O30": [2.44, 8.06, 5.37], "O31": [6.29, 8.31, 6.71], "O32": [7.9, 6.44, 2.11], "O33": [9.21, 9.9, 1.28], "O34": [9.3, -0.58, 9.27], "O35": [10.46, 4.31, 9.16], "O36": [2.51, 6.45, 1.64], "O37": [7.63, 8.29, 3.86], "O38": [5.74, 8.94, 1.67], "O39": [5.2, 6.13, 1.6], "O40": [1.0, 9.9, 7.99], "O41": [2.87, 3.74, 8.76], "O42": [10.04, 1.95, 0.08], "O43": [3.47, 8.77, 7.67], "O44": [2.17, 1.66, -0.06], "O45": [3.41, 0.31, 4.92], "O46": [8.41, 10.31, 6.4], "O47": [7.67, 4.02, 0.64], "O48": [0.85, 4.42, 6.59], "O49": [7.68, 2.36, 9.05], "O50": [4.76, 1.13, 10.14], "O51": [6.19, 9.74, 9.3], "O52": [3.43, 5.86, 6.79], "O53": [4.94, 3.3, 1.1], "O54": [5.1, 8.5, 4.46], "O55": [0.17, 8.19, 3.0], "O56": [0.59, 7.31, 7.88], "O57": [0.76, 9.56, 10.6], "O58": [7.57, 7.7, 10.86], "O59": [9.23, 0.4, 3.84], "O60": [1.06, 2.11, 5.28], "O61": [6.05, 3.31, 6.33], "O62": [6.46, 5.66, 4.92], "O63": [8.41, 4.9, 7.05], "Sc64": [0.43, 0.69, 9.72], "Sc65": [6.79, 9.69, 5.19], "Sc66": [2.12, 2.69, 7.25], "Sc67": [1.84, 8.38, 9.21], "Sc68": [9.62, 8.96, -0.51], "Sc69": [0.35, 4.0, 4.53], "Sc70": [4.34, 7.64, 6.19], "Sc71": [6.87, 6.0, 0.25], "Sc72": [2.42, 10.6, 0.84], "Sc73": [9.07, 3.46, 10.37], "Sc74": [7.63, 3.8, 5.05], "Sc75": [2.07, 7.37, 3.38], "Sc76": [7.68, 0.33, 8.44], "Sc77": [1.48, 6.38, 6.34], "Sc78": [4.59, -0.18, 8.61], "Sc79": [3.7, 4.7, 2.22], "Sc80": [9.48, 6.92, 3.88], "Sc81": [7.75, 8.57, 1.82], "Sc82": [3.38, 2.72, 10.42], "Sc83": [9.91, 3.48, 7.35], "Sc84": [3.99, 7.6, 0.64], "Sc85": [2.63, 2.05, 4.07], "Sc86": [4.37, 9.93, 3.23], "Sc87": [5.88, 6.88, 3.39], "Sc88": [9.96, 0.89, 5.66], "Sc89": [6.76, 4.19, 8.17], "Sc90": [5.75, 2.14, 2.66], "Sc91": [8.86, 1.32, 2.06], "Sc92": [9.84, 8.84, 7.05], "Sc93": [1.0, 2.92, 1.47], "Sc94": [9.56, 6.1, 8.72], "Sc95": [1.3, 5.83, 0.1], "Sc96": [4.56, 4.62, 5.35], "Sc97": [8.75, 4.43, 2.25], "Sc98": [5.46, 10.43, 0.2], "Sc99": [2.15, 9.95, 6.21], "Sc100": [6.19, 2.47, 10.73], "Sc101": [4.03, 5.48, 8.83], "Sc102": [7.51, 6.69, 6.39], "Sc103": [6.52, 7.75, 8.96], "Sc104": [0.09, 10.14, 3.21], "Al105": [4.92, 1.54, 5.99]}}, "gap_in_hse06_ev": 5.59, "gap_in_r2scan_ev": 4.3, "levels": [{"charges": "+1/0", "above_valence_edge_in_hse06_ev": 1.0, "below_conduction_edge_in_hse06_ev": 4.59, "above_valence_edge_in_r2scan_ev": 0.31, "notes_on_hse06": ["Here a carrier lies mainly on the film's atoms beyond the defect's first neighbours at charge +1, in a trap that the film has anyway or that the defect made."]}, {"charges": "0/−1", "above_valence_edge_in_hse06_ev": 5.07, "below_conduction_edge_in_hse06_ev": 0.52, "above_valence_edge_in_r2scan_ev": 4.16, "notes_on_hse06": ["Here a carrier lies mainly on the film's atoms beyond the defect's first neighbours at charge −1, in a trap that the film has anyway or that the defect made."]}], "gained_by_the_glass_itself_in_hse06_ev": 0.02, "states_in_hse06": [{"charge": "+1", "unpaired_electrons": 1, "carriers": "some trapped elsewhere in the film", "lowest_of_the_charges_tried_at_fermi_levels": "below 1.00 eV", "formation_energy_in_r2scan_ev": 1.56, "correction_included_in_hse06_ev": -0.03, "bonds_of_the_added_Al": "O at 1.77, O at 1.79, O at 1.80, O at 1.81 Å", "atoms_with_most_spin": [{"atom": "O59", "spin": 0.81, "from_the_added_atom_angstrom": 5.1, "bonds": "Sc at 2.14, Sc at 2.15, Sc at 2.29 Å"}, {"atom": "O3", "spin": 0.16, "from_the_added_atom_angstrom": 5.8, "bonds": "Sc at 2.07, Sc at 2.13, Sc at 2.15, Sc at 2.17 Å"}], "other_minima": [{"uncorrected_energy_over_this_in_hse06_ev": 0.14, "unpaired_electrons": 1}], "unpaired_electrons_tried_in_either_method": [1], "starts": {"HSE06": 3, "r²SCAN": 10}, "largest_force_ev_per_angstrom": 0.035, "relaxed_positions_of_atoms_that_moved_over_0.15_angstrom": {"O1": [7.36, 3.21, 3.29], "O2": [3.04, 0.82, 7.72], "O6": [10.76, 7.28, -0.8], "O8": [5.78, 0.79, 4.55], "O10": [5.87, 0.56, 7.23], "O16": [9.25, 2.75, 5.65], "O17": [1.58, 1.09, 2.54], "O21": [0.45, -0.67, 5.83], "O24": [2.62, 9.14, 2.35], "O25": [9.14, 7.48, 5.7], "O28": [3.81, 2.66, 5.91], "O33": [8.97, 9.86, 1.08], "O37": [7.57, 8.46, 3.76], "O40": [0.9, 9.73, 8.09], "O45": [2.91, 0.07, 4.78], "O46": [8.33, 10.42, 6.33], "O48": [0.99, 4.36, 6.56], "O55": [0.22, 8.31, 3.16], "O59": [9.68, 0.53, 3.66], "O61": [6.22, 3.29, 6.32], "Sc66": [2.24, 2.59, 7.2], "Sc67": [1.62, 8.24, 9.34], "Sc74": [7.77, 3.92, 5.08], "Sc86": [4.21, 9.96, 3.27], "Sc91": [9.0, 1.18, 1.73], "Sc99": [2.12, 9.84, 6.38], "Sc104": [0.88, 10.15, 3.52], "Al105": [5.35, 1.75, 6.03]}}, {"charge": "0", "unpaired_electrons": 0, "lowest_of_the_charges_tried_at_fermi_levels": "above 1.00 eV and below 5.07 eV", "formation_energy_in_r2scan_ev": 1.87, "bonds_of_the_added_Al": "O at 1.76, O at 1.79, O at 1.80, O at 1.81 Å", "other_minima": [{"uncorrected_energy_over_this_in_hse06_ev": 0.13, "unpaired_electrons": 0}], "unpaired_electrons_tried_in_either_method": [0], "starts": {"HSE06": 3, "r²SCAN": 9}, "largest_force_ev_per_angstrom": 0.01, "relaxed_positions_of_atoms_that_moved_over_0.15_angstrom": {"O1": [7.39, 3.17, 3.29], "O2": [3.04, 0.78, 7.69], "O6": [10.75, 7.28, -0.8], "O8": [5.76, 0.77, 4.57], "O10": [5.84, 0.55, 7.26], "O16": [9.22, 2.75, 5.66], "O21": [0.41, -0.67, 5.88], "O25": [9.16, 7.46, 5.72], "O28": [3.77, 2.62, 5.89], "O33": [9.0, 9.89, 1.07], "O40": [0.9, 9.73, 8.1], "O45": [2.84, -0.02, 4.68], "O46": [8.28, 10.41, 6.35], "O48": [0.99, 4.33, 6.54], "O55": [0.25, 8.31, 3.14], "O59": [9.54, 0.36, 3.75], "Sc66": [2.21, 2.56, 7.21], "Sc67": [1.63, 8.24, 9.32], "Sc74": [7.74, 3.92, 5.08], "Sc86": [4.22, 9.93, 3.24], "Sc91": [9.02, 1.19, 1.94], "Sc99": [2.1, 9.83, 6.34], "Sc104": [0.58, 10.22, 3.53], "Al105": [5.33, 1.73, 6.05]}}, {"charge": "−1", "unpaired_electrons": 1, "carriers": "some trapped elsewhere in the film", "lowest_of_the_charges_tried_at_fermi_levels": "above 5.07 eV", "formation_energy_in_r2scan_ev": 6.03, "correction_included_in_hse06_ev": 0.16, "bonds_of_the_added_Al": "O at 1.77, O at 1.79, O at 1.80, O at 1.81 Å", "atoms_with_most_spin": [{"atom": "Sc98", "spin": 0.38, "from_the_added_atom_angstrom": 5.8, "bonds": "O at 2.14, O at 2.16, O at 2.19, O at 2.21, O at 2.24, O at 2.25 Å"}, {"atom": "Sc81", "spin": 0.34, "from_the_added_atom_angstrom": 6.0, "bonds": "O at 1.99, O at 2.03, O at 2.09, O at 2.16, O at 2.30 Å"}], "other_minima": [{"uncorrected_energy_over_this_in_hse06_ev": 0.11, "unpaired_electrons": 1}, {"uncorrected_energy_over_this_in_hse06_ev": 0.29, "unpaired_electrons": 1}], "unpaired_electrons_tried_in_either_method": [1], "starts": {"HSE06": 3, "r²SCAN": 12}, "largest_force_ev_per_angstrom": 0.047, "relaxed_positions_of_atoms_that_moved_over_0.15_angstrom": {"O1": [7.35, 3.27, 3.32], "O2": [3.05, 0.81, 7.73], "O5": [9.19, 5.12, 4.11], "O6": [10.77, 7.28, -0.83], "O8": [5.78, 0.8, 4.58], "O9": [1.06, 5.91, 4.48], "O10": [5.85, 0.6, 7.25], "O12": [7.04, 1.28, 1.27], "O16": [9.23, 2.77, 5.63], "O17": [1.52, 1.08, 2.52], "O21": [0.44, -0.66, 5.87], "O24": [2.53, 9.13, 2.35], "O25": [9.04, 7.56, 5.68], "O28": [3.79, 2.67, 5.91], "O33": [9.06, 9.88, 1.02], "O37": [7.48, 8.52, 3.71], "O38": [5.41, 8.74, 1.75], "O40": [0.91, 9.74, 8.1], "O45": [2.86, 0.06, 4.78], "O46": [8.3, 10.45, 6.32], "O48": [0.98, 4.34, 6.61], "O52": [3.54, 5.77, 6.74], "O55": [0.16, 8.22, 3.23], "O56": [0.51, 7.23, 7.76], "O59": [9.64, 0.33, 3.69], "O61": [6.22, 3.33, 6.31], "Sc66": [2.22, 2.58, 7.21], "Sc67": [1.64, 8.26, 9.32], "Sc74": [7.78, 4.0, 5.08], "Sc80": [9.17, 7.17, 3.78], "Sc81": [7.56, 8.72, 1.63], "Sc86": [4.13, 9.91, 3.28], "Sc87": [5.82, 6.98, 3.28], "Sc91": [9.08, 1.16, 1.91], "Sc99": [2.11, 9.85, 6.37], "Sc104": [0.71, 10.13, 3.49], "Al105": [5.35, 1.78, 6.04]}}]}